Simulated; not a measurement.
{"formula": "Sc2NiP2", "space_group": "P6_3/mmc", "property": "relaxed structure and formation energy", "method": {"name": "r²SCAN", "program": "dft", "known_error": "On compounds other than oxides and halides in our tests, it missed measured formation enthalpies by 0.06 eV per atom and volumes by 1.6% on average. Its competing phases and elements may have used any of our builds. Put on one zero, their energies agreed within 0.13 meV per atom in nine of ten, but about one magnetic run in fifty ended in another state."}, "notes": ["A learned potential took the relaxation's first steps, and DFT finished it. No distortion of lower symmetry was looked for, except any that an order of spins or orbitals brings, so the crystal may be unstable against one.", "The hull is built from a list of measured and predicted phases of these elements, in the same method. Most of those were relaxed by a learned potential and then loosely by DFT, which in a few left the potential's cell as it was.", "In our tests the cohesive energies of 22 transition metals missed by 0.4 eV per atom on average, and a compound carries its elements' errors in proportion.", "The states at the Fermi level are averaged over about 0.1 eV.", "A label such as P1 counts that element's sites, in the structure's order.", "The formation energy is relative to hcp Sc (ferromagnetic in r²SCAN, unlike the real metal; the moments lower that metal by about 40 meV per Sc atom), ferromagnetic fcc Ni and black P (measured enthalpies usually start from red P or else from white P, which lies higher).", "Our list of phases has no other structure of this formula, so none was compared."], "values": {"formation_energy_eV_per_atom": -1.426, "energy_above_hull_meV_per_atom": 19, "cohesive_energy_eV_per_atom": 5.32, "band_gap_eV": 0.0, "states_at_fermi_level_per_eV_per_atom": 0.35, "unenhanced_sommerfeld_coefficient_mJ_per_K2_per_mol_of_atoms": 0.82, "density_g_per_cm3": 4.29, "volume_Å3_per_atom": 16.31, "magnetic_order": "none", "dimensions_of_bonding": 3, "is_polar": false, "nearest_neighbours_Å": {"Ni–P": 2.19, "Sc–P": 2.65}, "neighbours": {"Sc": "6 P (3 at 2.65 and 3 at 2.82 Å) and 3 Ni at 2.82 Å [ScP₆ octahedron, angles 85 to 92°]", "Ni": "3 P at 2.19 Å and 6 Sc at 2.82 Å [NiP₃ trigonal plane]", "P1": "6 Sc at 2.65 Å", "P2": "3 Ni at 2.19 Å and 6 Sc at 2.82 Å"}, "shortest_distances_of_other_pairs_Å": {"Sc–Sc": 3.56, "Ni–Ni": 3.79}, "lowest_mixture_of_other_formulas": [{"formula": "ScNiP", "space_group": "Pnma", "share_of_atoms": 0.6, "formation_energy_eV_per_atom": -1.281, "structure_is_from": "the Materials Project"}, {"formula": "ScP", "space_group": "Fm-3m", "share_of_atoms": 0.4, "formation_energy_eV_per_atom": -1.693, "structure_is_from": "the Materials Project"}], "energy_above_that_mixture_meV_per_atom": 19}, "structure": {"cell": {"a": 3.794, "c": 13.083}, "sites": [["Sc", "4f", "1/3", "2/3", 0.6141], ["Ni", "2b", 0, 0, 0.25], ["P", "2a", 0, 0, 0], ["P", "2c", "1/3", "2/3", 0.25]], "relaxed_in": "r²SCAN", "before_relaxation": {"source": "a calculated one from the Alexandria database", "space_group": "P6_3/mmc", "cell": {"a": 3.811, "c": 13.084}, "sites": [["Sc", "4f", "1/3", "2/3", 0.6132], ["Ni", "2b", 0, 0, 0.25], ["P", "2a", 0, 0, 0], ["P", "2c", "1/3", "2/3", 0.25]]}}, "notes_on_the_results": {"notes": ["Through its 6 P, Sc shares a face with 1 Sc, edges with 9 Sc and 3 Ni, and corners with 9 Sc (Sc–P–Sc 134 to 180°) and 3 Ni. Through its 3 P, Ni shares edges with 6 Sc, and corners with 6 Sc and 6 Ni (Ni–P–Ni 120°).", "The relaxed crystal is itself among the listed phases, one from Alexandria.", "No lower state came from starting with parallel or opposed spins."]}, "run_times": {"relaxation_and_ground_state": ["The learned potential PET-OMat, first guess at the structure, which DFT may not use (10 atoms): 9 s on 4 vCPUs (AMD EPYC).", "r²SCAN single point, 9 runs (10 atoms): from 8 s (300 k-points, light settings) to 17 s (676 k-points) on 4 vCPUs (AMD EPYC), summing to 99 s.", "r²SCAN single point, 3 runs (20 atoms, spin-polarised, light settings): from 14 s (162 k-points) to 17 s (150 k-points) on 16 vCPUs (AMD EPYC), summing to 46 s.", "r²SCAN relaxation (10 atoms, 300 k-points, 6 steps): 15 s on 4 vCPUs (AMD EPYC).", "r²SCAN single point with band energies (10 atoms, 363 k-points, bands at 123 k-points): 7 s on 16 vCPUs (AMD EPYC).", "Together these used 22 vCPU-minutes."]}}